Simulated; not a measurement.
{"formula": "Mg4B6O12S", "space_group": "I-43m", "property": "Seebeck coefficient against doping and temperature", "of": {"carriers": "holes"}, "method": {"name": "Boltzmann equation at a constant relaxation time, on HSE06's bands with spin–orbit coupling", "program": "The DFT code and BoltzTraP2 26.3.1", "known_error": "In our only tests with gaps over 1 eV in r²SCAN, on three oxides and TiCoSb, whose gaps reach 2.2 eV, it fell short of all 14 measured coefficients, typically by a third. Our tests had bands that were fitted to HSE06's levels at fewer k-points."}, "notes": ["Each mass is that of one parabolic band with as many holes and the same conductivity or Seebeck coefficient.", "While one sign of carrier conducts, the coefficient depends on how the relaxation time changes with energy, and not on its length. The second set of values has scattering in proportion to the density of states, which in doped crystals missed measurements by more, nearly always falling short, and sometimes had the wrong sign.", "Doping only moves the Fermi level in the static crystal's bands, which is crude at 10²¹ per cm³. Phonon drag and polarons are left out, and whether the crystal can be so doped or so heated isn't calculated.", "The remaining notes are on the crystal's structure and ground state.", "The gap in r²SCAN is typically 20 to 30% too narrow, by our tests."], "caution": "Some of these results are doubtful; see the notes after them.", "structure": {"cell": {"a": 7.682}, "sites": [["Mg", "8c", 0.1803, 0.1803, 0.1803], ["B", "12d", 0.25, 0.5, 0], ["O", "24g", 0.1451, 0.1451, 0.4303], ["S", "2a", 0, 0, 0]], "relaxed_in": "r²SCAN", "starting_structure": "a guess, made by putting other elements into another crystal's structure, and relaxing or resizing it with learned potentials"}, "values": {"net_doping_per_cm3": [1e+18, 1e+19, 1e+20, 1e+21], "seebeck_coefficient_microvolt_per_K": {"300 K": [707, 510, 315, 145], "600 K": [795, 596, 398, 204], "900 K": [828, 630, 431, 233]}, "seebeck_coefficient_with_scattering_by_density_of_states_microvolt_per_K": {"300 K": [627, 429, 236, 73], "600 K": [728, 530, 333, 141], "900 K": [778, 580, 382, 185]}, "conductivity_over_relaxation_time_1e18_per_ohm_m_s": {"300 K": [0.0076, 0.076, 0.74, 6.5], "600 K": [0.0046, 0.046, 0.45, 4.1], "900 K": [0.0029, 0.029, 0.29, 2.7]}, "fermi_level_below_the_valence_band_top_eV": {"300 K": [-0.15, -0.09, -0.02, 0.05], "600 K": [-0.37, -0.25, -0.13, 0.0], "900 K": [-0.61, -0.44, -0.26, -0.07]}, "conductivity_mass_in_electron_masses": {"300 K": [3.7, 3.7, 3.8, 4.3], "600 K": [6.1, 6.1, 6.2, 6.9], "900 K": [9.6, 9.6, 9.7, 10]}, "seebeck_mass_in_electron_masses": {"300 K": [5.2, 5.3, 5.3, 5.8], "600 K": [5.2, 5.1, 5.1, 5.0], "900 K": [4.4, 4.4, 4.4, 4.2]}, "highest_power_factor_over_relaxation_time_1e10_W_per_m_K2_s": {"300 K": 14, "600 K": 17, "900 K": 15}, "doping_at_that_power_factor_per_cm3": {"300 K": 1e+21, "600 K": 1e+21, "900 K": 1e+21}, "seebeck_coefficient_at_that_power_factor_microvolt_per_K": {"300 K": 147, "600 K": 204, "900 K": 233}, "gap_of_these_bands_eV": 7.27}, "ground_state": {"method": "r²SCAN", "program": "dft", "energy_above_hull_meV_per_atom": 0, "magnetic_order": "none"}, "notes_on_the_results": {"notes": ["HSE06's levels were calculated at every k-point. A rough fit to them, from r²SCAN's bands, served only to choose the first of those k-points.", "The bands have a gap of 7.27 eV, against a gap of 6.43 eV in r²SCAN with spin–orbit coupling.", "Within 0.3 eV of their top, the valence bands have maxima at Γ (one valley, shared by 2 bands), at Γ (one valley, 0.05 eV lower) and at P (2 valleys, 0.22 eV lower). Valleys with a barrier of under 15 meV between them count as one. Where two bands cross, the interpolation can make the crossing look like a valley.", "The sums count the calculated bands' states within 1.2 eV of the band edges, with BoltzTraP2's limit on the Fermi function's argument (fd._FD_XMAX) set to 60. For the second set, our script finds the mean squared velocity at each energy in bins of 0.005 meV, on up to eight randomly shifted k-meshes.", "BoltzTraP2 interpolated the bands from 32 k-points that symmetry leaves distinct, and misses further points near the edges by about 1 meV. As a check, the sums were repeated with those further points in the interpolation, with other random shifts. That changes the given tables of Seebeck coefficients and conductivities by 1% or less, with a coefficient's size taken as at least 86 μV/K and at most 500.", "The highest power factor is sought among the dopings of 10¹⁷ to 10²¹ per cm³ that give the coefficient the carriers' own sign, and leave the Fermi level within 0.5 eV of the gap. At 600 and 900 K it is still rising at one of those limits."]}, "run_times": {"this_property": ["r²SCAN+SOC single point with band energies, 5 runs (23 atoms, 4×4×4 k-mesh): from 10 s (bands at 5 k-points) to 21 s (bands at 28 k-points) on 16 vCPUs, summing to 79 s.", "Gaussian-process model of a hybrid's correction to the bands, 4 runs: 1 to 2 s each on 4 vCPUs (AMD EPYC), summing to 7 s.", "HSE06+SOC single point with band energies, 4 runs (23 atoms, 3×3×3 k-mesh, light settings): from 73 s (bands at 5 k-points) to 1.9 min (bands at 10 k-points) on 16 vCPUs (AMD EPYC), summing to 6.0 min.", "HSE06+SOC single point with band energies (23 atoms, 3×3×3 k-mesh, bands at 57 k-points, light settings): 37 min on 16 vCPUs (Intel Xeon).", "BoltzTraP2, band interpolation and Boltzmann transport, 2 runs (23 atoms, 24 bands): 67 s (32 irreducible k-points) and 68 s (52 irreducible k-points) on 4 vCPUs (AMD EPYC).", "BoltzTraP2, band interpolation and search for valleys (23 atoms, 24 bands, 32 irreducible k-points): 3 s on 4 vCPUs (AMD EPYC).", "Together these used 12 vCPU-hours."]}}